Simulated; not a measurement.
{"formula": "La2MoO5", "space_group": "P4/m", "property": "relaxed structure and formation energy", "method": {"name": "r²SCAN+U (U = 2.7 eV on Mo)", "program": "our DFT code", "known_error": "On oxides and halides with a U in our tests, it missed measured formation enthalpies by 0.03 eV per atom and volumes by 1% on average. Its competing phases and elements may have used any of our builds. Put on one zero, their energies agreed within 0.13 meV per atom in nine of ten, but about one magnetic run in fifty ended in another state."}, "notes": ["A learned potential took the relaxation's first steps, and DFT finished it. No distortion of lower symmetry was looked for, except any that an order of spins or orbitals brings, so the crystal may be unstable against one.", "The hull is built from a list of measured and predicted phases of these elements, in the same method. Most of those were relaxed by a learned potential and then loosely by DFT, which in a few left the potential's cell as it was.", "The energies of the metals with a U, and of O₂, F₂ and Cl₂, each have a shift that is fitted to measured formation enthalpies.", "A label such as La1 counts that element's sites, in the structure's order.", "The formation energy is relative to double hcp La, Mo's fitted energy and O₂'s fitted energy.", "In r²SCAN+U, our DFT code puts Mo₂O₃, of which our lists have no measured sample, 0.2 eV per Mo below a mixture of Mo and MoO₂, with the metal at its fitted energy. VASP, whose U acts on other orbitals, puts it 0.1 eV above. So the energy of a reaction in which trivalent Mo changes its valence is unsure by a few tenths of an eV per Mo, which can bear on the energy above the hull.", "Its gap is called direct or indirect in the zone of the magnetic cell, which is twice as large as the crystal's primitive cell and folds its bands.", "The gap in r²SCAN+U may be too narrow, but a U on Mo or W can also open a gap in a crystal that is really a metal.", "r²SCAN+U can choose the wrong magnetic order, or give one to a crystal that really has none."], "caution": "Some of these results are doubtful; see the notes after them.", "values": {"formation_energy_eV_per_atom": -3.158, "energy_above_hull_meV_per_atom": 49, "band_gap_eV": 1.03, "gap_is_direct": true, "least_direct_gap_eV": 1.03, "density_g_per_cm3": 6.14, "volume_Å3_per_atom": 15.35, "magnetic_order": "antiferromagnetic", "kind_of_order_is_decided_in_this_method": true, "net_moment_μB_per_formula_unit": 0.0, "dimensions_of_bonding": 3, "is_polar": false, "nearest_neighbours_Å": {"Mo–O": 1.87, "La–O": 2.37}, "neighbours": {"La1, La2 and La4": "7 O at 2.37 to 2.66 Å", "La3": "8 O at 2.47 to 2.65 Å [LaO₈ cube]", "Mo1": "4 O at 1.99 Å and 1 Mo at 2.27 Å [MoO₄, all to one side, with angles of 86 and 148°]", "Mo2": "4 O at 2.01 Å and 1 Mo at 2.39 Å [MoO₄, all to one side, with angles of 87 and 156°]", "Mo3": "6 O (2 at 1.87, 2 at 2.02 and 2 at 2.12 Å) [MoO₆ octahedron, uneven bonds, angles 79 to 97°]", "O1": "2 Mo at 2.12 Å (101° apart) and 2 La at 2.47 and 2.49 Å", "O2": "2 Mo at 2.02 Å (92° apart) and 1 La at 2.59 Å", "O3, O4 and O6": "1 Mo at 1.87 to 2.01 Å and 3 La at 2.37 to 2.66 Å", "O5": "4 La at 2.38 to 2.47 Å"}, "shortest_distances_of_other_pairs_Å": {"La–Mo": 3.46, "La–La": 3.72}, "lowest_mixture_of_other_formulas": [{"formula": "La5Mo2O12", "space_group": "C2", "share_of_atoms": 0.792, "formation_energy_eV_per_atom": -3.273, "structure_is_by_analogy": true}, {"formula": "LaMoO3", "space_group": "Pnma", "share_of_atoms": 0.208, "formation_energy_eV_per_atom": -2.956, "structure_is_by_analogy": true}], "energy_above_that_mixture_meV_per_atom": 49}, "structure": {"cell": {"a": 12.619, "c": 6.167}, "sites": [["La", "4j", 0.0925, 0.268, 0], ["La", "4j", 0.2255, 0.6159, 0], ["La", "4k", 0.1091, 0.7947, 0.5], ["La", "4k", 0.297, 0.3913, 0.5], ["Mo", "2g", 0, 0, 0.1844], ["Mo", "2h", 0.5, 0.5, 0.1939], ["Mo", "4i", 0, 0.5, 0.2646], ["O", "4j", 0.1003, 0.4634, 0], ["O", "4k", 0.1043, 0.4627, 0.5], ["O", "8l", 0.0432, 0.145, 0.2725], ["O", "8l", 0.0514, 0.6385, 0.2388], ["O", "8l", 0.2429, 0.2568, 0.2475], ["O", "8l", 0.3504, 0.5436, 0.2626]], "relaxed_in": "r²SCAN+U (U = 2.7 eV on Mo)", "before_relaxation": {"source": "a calculated one from the Open Quantum Materials Database", "space_group": "P4/m", "cell": {"a": 12.607, "c": 6.05}, "sites": [["La", "4j", 0.0951, 0.2713, 0], ["La", "4j", 0.2224, 0.6138, 0], ["La", "4k", 0.1092, 0.7957, 0.5], ["La", "4k", 0.3022, 0.3891, 0.5], ["Mo", "2g", 0, 0, 0.1876], ["Mo", "2h", 0.5, 0.5, 0.1851], ["Mo", "4i", 0, 0.5, 0.2818], ["O", "4j", 0.0998, 0.4641, 0], ["O", "4k", 0.1135, 0.4601, 0.5], ["O", "8l", 0.0439, 0.147, 0.2713], ["O", "8l", 0.0508, 0.6393, 0.2456], ["O", "8l", 0.2449, 0.2557, 0.2473], ["O", "8l", 0.3497, 0.5419, 0.261]]}}, "notes_on_the_results": {"notes": ["Through their 7 O, La1 and La2 each share edges with 6 La and 2 Mo, and corners with 3 La and 2 Mo. Through its 8 O, La3 shares edges with 9 La and 2 Mo, and corners with 2 Mo. Through its 7 O, La4 shares edges with 5 La and 2 Mo, and corners with 4 La and 2 Mo. Through their 4 O, Mo1 and Mo2 each share edges with 4 La, and corners with 4 La. Through its 6 O, Mo3 shares edges with 4 La and 2 Mo, and corners with 4 La.", "Another structure of this formula, one from the Materials Project in space group I4/m, lies 49 meV per atom above the crystal.", "Occupations of the d shells' natural orbitals, out of 1 for each spin, with U = 2.7 eV on Mo: Mo1, 0.57 × 2, 0.54, 0.35, 0.22 in both spins; Mo2, majority 0.86 × 2, 0.61, 0.36, 0.24 and minority 0.45, 0.33, 0.27 × 2, 0.20; Mo3, majority 0.96, 0.42, 0.36 × 2, 0.35 and minority 0.39, 0.36, 0.31, 0.30, 0.20.", "The electrons with a U may settle in several states, and this is the lowest that a search found in this cell.", "A U works against bonds between atoms of Mo or W, and favours moments in their place: in our tests with r²SCAN, it removed the pairs of MoO₂'s measured structure, and took the real La₂Mo₂O₇ from 9 to 67 meV per atom above the hull. This crystal has such bonds, so its energy above the hull is probably too high. Here such atoms have moments and lie near enough to bond, so those moments, the structure and any gap may be false."]}, "run_times": {"relaxation_and_ground_state": ["The learned potential PET-MAD, first guess at the structure, which DFT may not use (64 atoms): 20 s on 4 vCPUs (AMD EPYC).", "Our DFT code, r²SCAN+U single point, 31 runs: from 20 s (64 atoms, 24 k-points, light settings) to 5.0 min (128 atoms, 3×3×3 k-mesh, spin-polarised) on 16 vCPUs (AMD EPYC), summing to 51 min.", "Our DFT code, r²SCAN+U relaxation, 10 runs: from 58 s (64 atoms, 24 k-points, 8 steps) to 11 min (128 atoms, 3×3×3 k-mesh, spin-polarised, 9 steps) on 16 vCPUs (AMD EPYC), summing to 53 min.", "Our DFT code, r²SCAN+U single point, 5 runs (spin-polarised): from 2.1 min to 12 min (both of those: 64 atoms, 12 k-points) on 16 vCPUs (AMD EPYC), summing to 35 min.", "Our DFT code, r²SCAN+U search for the lowest filling of the orbitals, 4 runs (spin-polarised, light settings): from 4.2 min (128 atoms, 2 k-points) to 16 min (64 atoms, 4 k-points) on 16 vCPUs (AMD EPYC), summing to 39 min.", "Our DFT code, r²SCAN+U single point, 15 runs (64 atoms, spin-polarised): from 29 s (12 k-points) to 3.3 min (64 k-points) on 16 vCPUs (AMD EPYC), summing to 17 min.", "Our DFT code, r²SCAN+U relaxation, 5 runs (64 atoms, spin-polarised): from 87 s (24 k-points, 8 steps) to 7.0 min (24 k-points, 14 steps) on 16 vCPUs (AMD EPYC), summing to 21 min.", "Our DFT code, r²SCAN+U single point with band energies, 2 runs (128 atoms, 3×3×3 k-mesh, spin-polarised): 4.2 min (bands at 3 k-points) and 15 min (bands at 28 k-points) on 16 vCPUs (AMD EPYC).", "Together these used 63 vCPU-hours."]}}